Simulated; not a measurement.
{"formula": "Tb3Rh4Ge13", "space_group": "Pm-3n", "property": "orbital make-up of the electronic states", "method": {"name": "r²SCAN, with Löwdin's projections of the states", "program": "our DFT code", "known_error": "In our tests on 61 crystals, our DFT code and VASP agreed within 0.05 eV on a centre and 1 point on a share nine times in ten, but another choice of orbitals often changes a share by 10 to 60% of itself, and typically moves a centre by 0.1 eV, or by 0.3 for an early metal's d and 0.7 for a metal's p."}, "notes": ["Our DFT code projects the states on free atoms' orbitals, made orthogonal by Löwdin's method, and our own script averages over energy, so counts and shares are approximate.", "A shell's centre is the mean energy of the middle 80% of its filled states, over all its element's atoms, and its marks are the means around their 10% and 90% points. Its count includes its share of the bonds, so a formally empty shell has one too.", "Energies are from the Fermi level, and states are counted down to −12 eV, or −17 for Tb 5d, Ge 4s and Ge 4p. A shell may have gaps between its marks, so its centre is a mean and needn't be a level. Weight in a distant band can pull a mark far out, and the centre too.", "Densities of states are of both spins, and are converged to about 5%, except beside narrow peaks and in dips. Those at the Fermi level are averaged over about 0.1 eV, so beside a steep edge they take in its tail.", "The rest of the states lies in shells that aren't named, such as most elements' outer s, or in no orbital, as between the atoms. Most metals' empty p shells aren't projected on, so their neighbours' counts and shares take in part of that weight.", "The d shell of Tb is wide enough to take in part of the neighbours' states, so its weight in the filled states and at the Fermi level can be too high.", "The remaining notes are on the crystal's structure and ground state.", "Tb is calculated as trivalent, with its 4f electrons held in the core, so their moment and levels are left out. Its PAW file is pslibrary's, regenerated with an added f projector that was set by agreement with VASP."], "values": {"filled_shells": {"Tb 5d": {"electrons_per_atom": 2.2, "centre_eV": -3.55, "lower_mark_eV": -9.2, "upper_mark_eV": -0.7}, "Rh 4d": {"electrons_per_atom": 8.3, "centre_eV": -3.5, "lower_mark_eV": -5.6, "upper_mark_eV": -1.7}, "Ge 4s": {"electrons_per_atom": 1.5, "centre_eV": -8.55, "lower_mark_eV": -11.3, "upper_mark_eV": -3.0}, "Ge 4p": {"electrons_per_atom": 2.6, "centre_eV": -3.55, "lower_mark_eV": -8.3, "upper_mark_eV": -0.8}}, "states_at_the_fermi_level_per_eV_per_atom": 0.27, "mean_states_per_eV_per_atom_in_ranges_from_the_fermi_level": {"−1.5 to 0 eV": 0.39, "−0.3 to 0 eV": 0.34, "0 to 0.3 eV": 0.23, "0 to 1.5 eV": 0.36}, "shares_at_the_fermi_level_percent": {"Ge 4p": 57, "Tb 5d": 15, "Rh 4d": 14, "Ge 4s": 9, "the rest": 5}, "states_at_the_fermi_level_per_eV_per_atom_of_its_element": {"Tb 5d": 0.27, "Rh 4d": 0.19, "Ge 4s": 0.039, "Ge 4p": 0.23}}, "structure": {"cell": {"a": 8.966}, "sites": [["Tb", "6c", 0.25, 0, 0.5], ["Rh", "8e", 0.25, 0.25, 0.25], ["Ge", "2a", 0, 0, 0], ["Ge", "24k", 0, 0.1465, 0.308]], "relaxed_in": "r²SCAN", "starting_structure": "a calculated one from the Materials Project"}, "ground_state": {"method": "r²SCAN", "program": "our DFT code", "energy_above_hull_meV_per_atom": 75, "magnetic_order_without_4f_moments": "none"}, "notes_on_the_results": {"notes": ["Within 1.5 eV of the Fermi level the density of states, per eV and atom and averaged over about 0.1 eV, is highest (0.70) at the upper end of that range. Within 1.5 eV of the Fermi level it is lowest (0.21) at +0.25 eV."]}, "run_times": {"this_property": ["Our DFT code, r²SCAN single point with density of states (40 atoms, 4×4×4 k-mesh, 8×8×8 k-mesh for the density of states): 2.1 min on 16 vCPUs (Intel Xeon)."]}}